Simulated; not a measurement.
{"step": "Ni(Me-amd)2* → Ni(CH3NC(CH3)NCH2)(Me-amd)* + H*", "covered_by": "Me-amd*, 2 in the cell, or 1.3 a nm²", "abbreviations": {"Me-amd": "N,N'-dimethylacetamidinate, C4H9N2"}, "face": "NiSi(111)", "about": "Part of a network of reactions for the thermal atomic layer deposition of NiSi on itself. The slab was cut from the crystal at rev-vdW-DF2's lattice (a = 5.156, b = 3.364, c = 5.600 Å), and is 8.2 Å thick, with its lowest 57% of atoms held and Ni and Si outermost. In rev-vdW-DF2 it had the lowest surface energy, by only 1 to 3%, of 39 endings of 9 low-index faces that aren't polar, each in its smallest cell, at chemical potentials midway between those of the film's equilibria with its two neighbouring solids. In rev-vdW-DF2's tests of this slab with Cl, CO and an adatom, a finer k-mesh than the energies' moved an energy of adsorption by up to 0.01 eV (0.8%), a wider cell (where the site was the same) by 0.009 eV (0.7%), and more held layers by 0.03 eV (2.3%), where the percentages are of those energies' mean size.", "method": "Plane-wave PAW DFT in our DFT code. rev-vdW-DF2 made the structures and vibrations, from starts that learned potentials proposed, and r²SCAN+rVV10, optB88-vdW and RPBE are single points on those structures. optB88-vdW is close kin to rev-vdW-DF2, so their agreement shows little. RPBE has no dispersion, so it binds large fragments too weakly, to the slab and to each other. A star marks what is adsorbed. Energies are electronic, with no zero-point energy unless they say so. PET-MAD ran with D3 dispersion. The slab is Ni56Si64, with its lowest 68 atoms held, in a cell of 1.54 nm² by 27.5 Å, with a dipole correction. Its k-mesh is 2×2 shifted for structures and 3×3 shifted for energies, which are extrapolated from a Gaussian smearing of 0.2 eV. Each energy had a search for lower electronic states. rev-vdW-DF2's also tested for a magnet, and the other methods have spin only where it found one. In a bond or a structure the slab's atoms are marked (s) and the layer's (l), and z is from the slab's highest atom under the layer alone. Atoms count as bonded within 1.22 times the sum of their covalent radii plus 0.1 Å, and hollows of different stacking aren't told apart. Wavenumbers are with the slab held still, so by the reduced mass the stretch of a bond to one of its atoms is too low, by up to about half where that atom is much the lighter. The layer is held still too, so the stretch of a heavy atom's bond to one of its light atoms can be several times too low. The layer's copies are spectators, and whatever the equation names is added to them. Every structure has that same count, which stay whole on the slab but are arranged anew, and its energy is taken against the layer alone, as its own search arranged it, which needn't be the lowest way. What is added can squeeze the spectators into the rest of a small cell, which can cost more than on a wide face at this coverage. Only a metal atom that is added, bare or in a complex, may bond to spectators, and not if one of its ligands is their like. Any other bond to one counts as another species, and so as another step. Whether such a layer would form, or last at a process's temperature, isn't tested here. Each reactant and product is at its lowest found, in a cell of its own with the whole layer. But Ni(Me-amd)2* was sought by landing the free molecule, so a lower form may lie behind a barrier. A path may pass through such a form, and the values still count from the given one.", "the_layer_alone_in_rev-vdW-DF2": {"copies_by_their_bonds": {"N to 1 Si (×2)": 1, "C to 1 Si; N to 1 Si (×2)": 1}}, "search": "The learned potential PET-MAD began 18 scans and 40 guesses with the bonds half made, tried tops in 64 further arrangements of the spectators, and refined the lowest. DFT tried 2 of its lowest paths, and a lower one may exist. Moves between sites, of the spectators too, are taken to be faster than the step.", "known_errors": ["Against 15 barriers of small molecules on Ru, Rh, Ir and NiAl, derived from measurements (three are those of functionals that match molecular beams, one of them RPBE), the mean absolute error was 0.41 eV (46% of the mean size) in rev-vdW-DF2, 0.50 (55%) in r²SCAN+rVV10, 0.35 (39%) in optB88-vdW and 0.16 (18%) in RPBE. On average rev-vdW-DF2 put the 7 from the gas 0.56 eV (77%) too low, the 5 splittings on the surface 0.29 eV (31%) too low and the 3 recombinations 0.28 eV (22%) too high. In rev-vdW-DF2, 29 differences between them of over 0.2 eV (0.87 on average) were 58% off, and 86% had the right sign. So rev-vdW-DF2 missed our pass mark (0.2 eV and 25%, with differences under 50% off and 85% right in sign). RPBE met it. Trends between faces are barely tested. No measured case had a halogen, a precursor or a large ligand, or was on Mo or a silicide.", "In all 26 whole reactions that were checked against tabulated enthalpies (of metal halides, carbonyls and RuO₄), all four methods put the way from the gaseous precursor to the film too far uphill, by a mean 1.6 to 1.9 eV a molecule (47% to 57% of the mean size). Their spread doesn't show this error, and how it's shared among the steps is unknown.", "That check is of clean faces. Among spectators only two values were checked, water's binding among O on Ru and CO's barrier to burning among O on Rh (with 0.44 of a layer, against the measured 0.5), and the mean absolute error was 0.18 eV (20% of the mean size) in rev-vdW-DF2, 0.33 (37%) in r²SCAN+rVV10, 0.18 (21%) in optB88-vdW and 0.27 (30%) in RPBE. These are too few for a pass.", "A lower arrangement may exist. A fragment that is no step's reactant has seldom had such a start.", "Of 161 random states and tops on covered faces, a search twice as long from another seed found one lower by over 0.1 eV for 29 (18%), by 1.12 eV at most, and only a higher one for 25. It found one for 1 of the 2 that had none.", "In 14 random cases with no spin in the narrower cells, VASP's r²SCAN+rVV10 gave the saddles' heights over their two ends within 0.008 eV of this program's on average (1.0% of their mean size), and 0.04 eV at worst."], "outcome": "The top is a saddle that was converged on DFT's forces, with a negative curvature along its mode. DFT relaxations from its two sides gave the structures before and after it. Those could stop at 0.05 eV/Å, so either may be a shelf and no true minimum.", "top_above_the_reactants_eV": {"covered": {"rev-vdW-DF2": 0.94, "r²SCAN+rVV10": 0.9, "optB88-vdW": 1.06, "RPBE": 0.93, "range": "0.16 eV, 17% of their mean size (0.16 eV without RPBE)"}, "clean": {"rev-vdW-DF2": 1.41, "r²SCAN+rVV10": 1.48, "optB88-vdW": 1.42, "RPBE": 1.4}}, "top_above_the_free_molecule_eV": {"covered": {"rev-vdW-DF2": -3.29, "r²SCAN+rVV10": -3.7, "optB88-vdW": -3.37, "RPBE": -0.16, "range": "3.54 eV, 135% of their mean size (0.41 eV without RPBE)", "signs": "agree"}, "clean": {"rev-vdW-DF2": -3.47, "r²SCAN+rVV10": -3.86, "optB88-vdW": -3.54, "RPBE": -0.96}}, "rise_of_the_top_from_the_clean_face_eV": {"rev-vdW-DF2": 0.18, "r²SCAN+rVV10": 0.15, "optB88-vdW": 0.18, "RPBE": 0.79, "range": "0.64 eV, 197% of their mean size (0.03 eV without RPBE)", "signs": "agree"}, "entrance": "PET-MAD pressed the molecule through the layer onto the slab and lifted it off in several ways, and DFT relaxed only the highest point of the lowest one or two, with the height of its centre held and springs that keep its bonds from stretching far, which can raise it. A point whose layer then moved by over 0.8 Å is passed over, so the easiest way in may be lower. It lay 3.8 Å from the slab, and at -0.56 eV against the free molecule in rev-vdW-DF2. So no clear barrier over the gas was seen, but the potential may hide one further in. The layer moved by up to 0.3 Å in that relaxation, so a point further in may lie higher.", "rates": {"about": "By transition-state theory, at kT/h over the highest in free energy of the top and the two sides, with no tunnelling, diffusion or count of equivalent paths. Where two fragments meet, a constant is per site, and is to be multiplied by both coverages. The adsorbate's atoms vibrate harmonically on a rigid slab, with imaginary modes and those under 50 cm⁻¹ raised to that, which understates the entropy of what is loosely bound. They leave out the layer's own vibrations and the entropy of its arrangements. The products apart have no energy here, so no rise to them is counted.", "°C": [200, 300, 400], "forward": {"rev-vdW-DF2_zero_point_change_to_the_top_eV": -0.16, "rev-vdW-DF2_prefactor_over_the_top_at_300_°C_per_s": "4.7e+12", "log10_rate_constant_per_s": {"rev-vdW-DF2": [4.4, 5.9, 6.9], "r²SCAN+rVV10": [4.7, 6.2, 7.2], "optB88-vdW": [3.1, 4.8, 6.0], "RPBE": [4.4, 5.9, 7.0], "range": [1.6, 1.4, 1.2], "range_without_RPBE": [1.6, 1.4, 1.2]}}, "from_the_gas": {"about": "Of an ideal gas that is trapped at every collision, and then either leaves or takes this step, on 15 sites a nm². It assumes a free way to where the path begins, which may be a ready hole in the layer, so the real chance may be orders of magnitude lower.", "collisions_per_site_and_s_at_10_Pa": [5300.0, 4800.0, 4500.0], "log10_chance_per_collision_if_the_way_in_is_free": {"rev-vdW-DF2": [0.0, 0.0, 0.0], "r²SCAN+rVV10": [0.0, 0.0, 0.0], "optB88-vdW": [0.0, 0.0, 0.0], "RPBE": [-7.8, -8.1, -8.3], "range": [7.8, 8.1, 8.3], "range_without_RPBE": [0.0, 0.0, 0.0]}}}, "in_rev-vdW-DF2": {"apart": {"Ni(Me-amd)2*": "Ni to 3 Si; N to 1 Si (×2)"}, "along_the_path": {"before": {"eV_against_the_top_on_the_structures_mesh": -0.94, "parting_C13–H15_Å": 1.1, "bonded": "Ni to 3 Si; N to 1 Si (×2)"}, "top": {"eV_against_the_top_on_the_structures_mesh": 0.0, "parting_C13–H15_Å": 1.63, "bonded": "Ni to 3 Si; N to 1 Si (×2); C to 1 Ni; H to 1 Ni"}, "after": {"eV_against_the_top_on_the_structures_mesh": -0.46, "parting_C13–H15_Å": 2.52, "bonded": "Ni to 3 Si; N to 1 Si (×2); C to 1 Ni; H to 1 Ni and 1 Si"}}, "at_the_top": {"bonds_to_the_slab_Å": {"Ni1–Si(s)": [2.2, 2.26, 2.4], "N12–Si(s)": [1.83], "C13–Ni(s)": [2.09], "H15–Ni(s)": [1.5], "N27–Si(s)": [1.82]}, "own_bonds_Å": {"Ni1–N6": 1.96, "C2–N6": 1.45, "N6–C7": 1.31, "C7–C8": 1.5, "C7–N12": 1.36, "N12–C13": 1.44, "Ni1–N21": 1.97, "C17–N21": 1.46, "N21–C22": 1.3, "C22–C23": 1.51, "C22–N27": 1.38, "N27–C28": 1.47}, "bader_charge_e": -1.66, "bader_charges_e": {"Ni1": -0.01, "C2": 0.34, "N6": -1.11, "C7": 1.03, "C8": 0.01, "N12": -1.41, "C13": 0.2, "C17": 0.32, "N21": -1.12, "C22": 1.01, "C23": 0.01, "N27": -1.39, "C28": 0.32}, "work_function_eV": {"the_layer_alone": 3.46, "with_it": 2.63}, "wavenumbers_cm-1": "883i 67 79 86 102 106 113 126 131 150 160 172 180 190 199 203 221 232 266 271 279 291 318 330 338 367 382 416 484 508 528 537 556 563 647 667 801 822 860 978 987 995 998 1029 1035 1067 1075 1095 1101 1107 1127 1130 1151 1165 1188 1302 1342 1345 1357 1376 1383 1401 1408 1415 1419 1422 1428 1429 1434 1435 1444 1449 1460 1544 1562 1921 2853 2882 2887 2892 2896 2931 2937 2941 2947 2954 2990 2999 3004 3016 3043 3044 3050", "to_the_nearest_spectators_Å": ["H31–H(l) 2.12", "H4–H(l) 2.33"], "structure_Å": "Ni1 0.00 0.00 0.92; C2 1.30 -0.99 3.41; H3 0.99 -0.62 4.40; H4 2.31 -1.43 3.49; H5 0.61 -1.78 3.10; N6 1.27 0.07 2.41; C7 2.12 1.06 2.51; C8 3.00 1.24 3.71; H9 3.68 0.37 3.79; H10 2.41 1.28 4.64; H11 3.61 2.14 3.62; N12 2.21 1.93 1.46; C13 2.61 3.30 1.65; H14 2.22 3.70 2.61; H15 1.41 4.26 1.10; H16 3.70 3.45 1.65; C17 -2.01 0.71 2.87; H18 -2.95 1.08 2.42; H19 -1.28 1.52 2.80; H20 -2.18 0.49 3.94; N21 -1.48 -0.44 2.15; C22 -2.00 -1.62 2.38; C23 -3.15 -1.78 3.35; H24 -2.81 -1.76 4.40; H25 -3.68 -2.72 3.17; H26 -3.87 -0.96 3.22; N27 -1.49 -2.76 1.79; C28 -1.57 -3.96 2.62; H29 -1.26 -3.74 3.65; H30 -0.87 -4.70 2.20; H31 -2.57 -4.42 2.62; Si(s) -1.48 0.71 -0.63; Si(s) 1.49 1.53 -0.18; Si(s) 1.39 -1.06 -0.41; Ni(s) 2.11 4.10 -0.22; Si(s) -1.20 -3.05 0.01; H(l) -2.03 -6.47 2.78; H(l) 2.44 -3.76 3.43"}}, "run_times": ["a search for a fragment's layers with the learned potential PET-MAD (240 atoms): 5,788 s on 16 vCPUs (AMD EPYC).", "anneals by molecular dynamics, and relaxations with a learned potential, and not DFT (150 atoms): 118 s on one shared H100.", "relaxations with a learned potential, and not DFT (150 atoms): 2 s on one shared H100.", "rev-vdW-DF2 relaxation of a slab in our DFT code, 4 runs (150 atoms): 253 to 462 s each on 16 vCPUs (AMD EPYC).", "rev-vdW-DF2 single point on a slab in our DFT code, with a search for lower electronic states, 3 runs (150 to 181 atoms): 98 to 1,297 s each on 16 vCPUs (AMD EPYC, Intel Xeon).", "a search for a fragment's poses with the learned potential PET-MAD (151 atoms): 2,340 s on 16 vCPUs (Intel Xeon).", "a search for a step's saddles with the learned potential PET-MAD, 2 runs (151 to 181 atoms): 2,033 to 2,217 s each on 16 vCPUs (AMD EPYC).", "a search for a fragment's poses among spectators with the learned potential PET-MAD (181 atoms): 4,228 s on 16 vCPUs (Intel Xeon).", "rev-vdW-DF2 search for a saddle and its ends in our DFT code, with the learned potential PET-MAD choosing the steps (181 atoms): 3,302 s on 16 vCPUs (Intel Xeon).", "r²SCAN+rVV10 single point on a slab in our DFT code, with a search for lower electronic states, 2 runs (150 to 181 atoms): 287 to 389 s each on 16 vCPUs (AMD EPYC).", "optB88-vdW single point on a slab in our DFT code, with a search for lower electronic states, 2 runs (150 to 181 atoms): 111 to 146 s each on 16 vCPUs (AMD EPYC, Intel Xeon).", "RPBE single point on a slab in our DFT code, with a search for lower electronic states, 2 runs (150 to 181 atoms): 73 to 101 s each on 16 vCPUs (AMD EPYC).", "rev-vdW-DF2 force constants of an adsorbate by finite differences in our DFT code, 6 runs (181 atoms): 892 to 3,204 s each on 16 vCPUs (AMD EPYC, Intel Xeon)."]}